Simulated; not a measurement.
{"property": "hyperfine couplings of a paramagnetic defect, as ESR and ENDOR would see them", "host": "silicon", "formula": "Si", "defect": "S on a site of Si next to an interstitial C", "symbol": "S_Si–C_i", "charge": 1, "spin_S": "1/2", "method": "Every coupling is calculated by DFT, and not measured, in the plane-wave PAW program VASP 6.6.1 (a patched build), with the tensors as in Szász, Hornos, Marsman and Gali (Phys. Rev. B 88, 075202). Each is under its method's name: the screened hybrid HSE06; DD-PBE0, an unscreened hybrid with a share of 1/ε∞ = 0.089 of exact exchange (with ε∞ from HSE06 in our DFT code); the meta-GGA r²SCAN; or the GGA PBEsol. With less exact exchange a trapped carrier tends to spread further. The cell has 216 sites, on r²SCAN's lattice from our DFT code, with the Γ point alone, a cutoff of 400 eV and the PAW files C, S_GW and Si_GW. The starting structure and the spin came from an earlier search over sites, shapes and spins, in r²SCAN and HSE06 in our DFT code. HSE06 relaxed it at that spin, aiming at forces under 0.05 eV/Å. Each method was then made self-consistent at that one structure and spin, from HSE06's orbitals. To show the one k-point's error, which is probably smaller in the hybrids, PBEsol was also run on a 2×2×2 Monkhorst–Pack mesh. The contact term includes VASP's perturbative term for the core's polarisation at C, which VASP finds with a GGA's potential in every method. It leaves out the frozen core's polarisation at S and Si. The calculation is scalar-relativistic, with no spin–orbit coupling, and so has no g shift and no orbital term. It has no vibrations either. Nuclear spins, moments and abundances are from EasySpin's table, after Stone (IAEA INDC(NDS)-0658 and 0650).", "lab_check": "For nuclei other than transition-metal guests' own, the method passed its check against 73 measured couplings of 45 centres: HSE06's median error in a coupling's size was 7%, with 65 within 30%. DD-PBE0's was 7%, r²SCAN's 10% and PBEsol's 19%. HSE06's median error in 16 measured quadrupole couplings' sizes was 8%, and 58 of 71 centres had the point group of their source's model. Signs weren't checked, and many of the measured values were read from abstracts or from others' tables. Another 8 measured centres have no finished calculation.", "known_error": "In tests in HSE06 on a few centres, the largest coupling of the atom with the most spin changed by up to 7% in a cell twice as large (5 centres, in SiC, AlN, Si₃N₄ and HfO₂), by up to 3% with a higher cutoff and finer grids (9 centres), and by under 1% when relaxed further (10). In the first two of those tests, weaker couplings changed by up to 11% and 6%. All of those were at the Γ point. For five more centres in smaller cells of InGaZnO₄, In₂O₃ and ZnO, three of them at a mean-value point, the higher cutoff and finer grids changed none by over 4%. In narrower gaps the spin reaches further, and the errors are larger: for Se⁺ in Si, in PBEsol, 512 sites on a mesh changed the nearest Si's coupling by about 20%, and a weaker one by over a factor of two. Each PAW file was tested on a few small radicals or free ions, against all-electron X2C in PySCF in the same functional, with the coupling's operator by our own code. Each isotope below has VASP's error in a for the worst test with s-like spin, and for the worst with pure p or d spin, whose a comes from polarisation alone, where there was such a test. Those errors are percentages of the all-electron HSE06 value, and a positive one lies on the side away from zero. With p or d spin, much of r²SCAN's and PBEsol's difference from HSE06 in a is this error in the core's treatment, so b and the atoms' spins compare the functionals more fairly. The field gradients weren't tested in that way. Quadrupole couplings of B, Zn, Ga, Ge and In may be somewhat off. Searching 61 defects again, with three times the random moves, found a lower state at 7 of their 183 stable charges (4%).", "definitions": "Couplings are for H = S·A·I, with the state's whole spin S, and include the sign of the isotope's magnetic moment. The isotropic part a is the contact term. The axial part b is half of the dipolar principal value of largest size, so an axial tensor has a + 2b along its axis and a − b across it. At g = 2, 28.0 MHz splits a line by 1 mT. Vzz is the electric field gradient's principal value of largest size, and η is |Vxx − Vyy|/|Vzz|. In the methods other than HSE06, b and Vzz are from the principal values whose axes lie nearest to HSE06's. An atom's spin is the net spin, in electrons, of all the space that is nearer to it than to any other atom, so a vacancy's is shared among its neighbours. The parts by angular momentum are those within its PAW sphere, which misses much of a diffuse orbital and can take in some of a neighbour's. Places are in Å from the defect's middle. They and the axes are in the Cartesian frame of the primitive cell below. A small v is a vacancy.", "notes": ["In PBEsol most of the spin has spread or moved to other atoms than HSE06's, as when the level falls in a band, so the values there aren't of the same state."], "structure_in_HSE06": {"in_words": "One C lies 0.87 Å from a 4-fold site of Si, with 1 S at 1.74 Å and 2 Si at 1.89 Å. One S lies 0.92 Å from a 4-fold site of Si, with 1 C at 1.74 Å and 3 Si at 2.26 to 2.82 Å. Those two atoms are 1.74 Å apart.", "atoms_as_element_x_y_z_spin": ["C 0.11 -0.12 -0.85 0.57", "S -0.11 0.12 0.85 0.01", "Si 1.37 -1.38 -1.47 0.01", "Si -1.12 1.11 -1.60 0.01", "Si 1.64 1.30 1.66 0.03", "Si -1.29 -1.64 1.65 0.03", "Si 0.15 2.64 2.86 0.01", "Si -2.64 -0.16 2.85 0.01"]}, "spin_on_all_atoms_by_element": {"HSE06": {"C": 0.57, "S": 0.01, "Si": 0.41}, "DD-PBE0": {"C": 0.36, "S": 0.01, "Si": 0.63}, "r²SCAN": {"C": 0.42, "S": 0.01, "Si": 0.57}, "PBEsol": {"C": 0.1, "S": 0.01, "Si": 0.9}, "PBEsol on the mesh": {"C": 0.33, "S": 0.01, "Si": 0.65}}, "isotopes": {"¹³C": {"I": "1/2", "γ/2π_MHz/T": 10.708, "natural_abundance_percent": 1.07, "tests_on_radicals": {"with s-like spin": {"all_electron_a_in_HSE06_MHz": 288, "VASP's_error_percent": {"HSE06": 1, "r²SCAN": 9, "PBEsol": 5}}, "with pure p spin": {"all_electron_a_in_HSE06_MHz": 83.2, "VASP's_error_percent": {"HSE06": 5, "r²SCAN": 40, "PBEsol": 19}}, "VASP's_error_in_b_in_HSE06_percent": 3}}, "³³S": {"I": "3/2", "γ/2π_MHz/T": 3.272, "Q_barn": -0.0678, "natural_abundance_percent": 0.76, "tests_on_radicals": {"with s-like spin": {"all_electron_a_in_HSE06_MHz": 230, "VASP's_error_percent": {"HSE06": 1, "r²SCAN": -3, "PBEsol": 3}}, "with pure p spin": {"all_electron_a_in_HSE06_MHz": 34.3, "VASP's_error_percent": {"HSE06": -1, "r²SCAN": -18, "PBEsol": 18}}, "VASP's_error_in_b_in_HSE06_percent": 0}}, "²⁹Si": {"I": "1/2", "γ/2π_MHz/T": -8.465, "natural_abundance_percent": 4.6832, "tests_on_radicals": {"with s-like spin": {"all_electron_a_in_HSE06_MHz": -416, "VASP's_error_percent": {"HSE06": 1, "r²SCAN": -5, "PBEsol": 2}}, "with pure p spin": {"all_electron_a_in_HSE06_MHz": -145, "VASP's_error_percent": {"HSE06": 3, "r²SCAN": -15, "PBEsol": 8}}, "VASP's_error_in_b_in_HSE06_percent": -1}}}, "about_the_shells": "No symmetry was imposed on the runs. The approximate point group has those of the crystal's operations that keep the nearby atoms within 0.07 Å (0.2 Å in a flexible network, if its bonds match), and the main spins and their couplings within 15%, in HSE06 or on a mesh if one was run. Spins and tensors are averaged over it, since the supercell and its k-point often have less symmetry than the defect. Where they split like nuclei by more than that, the group found is too low. A shell is the nuclei of one element that lie about as far from the defect's middle and whose principal values match within about 5% of the largest, by symmetry or by chance. Its values are their mean, and its place, neighbours and axis are those of one of them. Only the defect's own atoms, those with the most spin and the most strongly coupled are given, and none that lies nearly as close to the defect's image in the next cell. The values are for one frozen structure, whose spin can be gathered on fewer atoms than ESR finds. A real centre that hops or tunnels between like distortions shows their average, and one on another of the host's sites may differ.", "approximate_point_group": "Cs", "shells": [{"nucleus": "¹³C", "count": 1, "role": "the defect's own and the one with the most spin in HSE06", "place_Å": "0.11 -0.12 -0.85", "neighbours": "1 S at 1.74 Å and 2 Si at 1.89 Å", "spin_on_each_atom": {"HSE06": 0.575, "DD-PBE0": 0.36, "r²SCAN": 0.423, "PBEsol": 0.1, "PBEsol on the mesh": 0.334}, "spin_in_its_sphere_in_HSE06": {"s": 0.02, "p": 0.297}, "isotropic_a_MHz": {"HSE06": 74.3, "DD-PBE0": 39.3, "r²SCAN": 82.6, "PBEsol": 9.55, "PBEsol on the mesh": 33.6}, "core's_part_of_a_in_HSE06_MHz": -63.1, "axial_b_MHz": {"HSE06": 53.0, "DD-PBE0": 33.9, "r²SCAN": 40.7, "PBEsol": 9.14, "PBEsol on the mesh": 30.5}, "principal_values_in_HSE06_MHz": [180, 21.5, 20.9], "axis_of_b_in_HSE06": "0.71 0.71 0.00"}, {"nucleus": "³³S", "count": 1, "role": "the defect's own", "place_Å": "-0.11 0.12 0.85", "from_the_nearest_atom_with_the_most_spin_Å": 1.74, "neighbours": "1 C at 1.74 Å and 2 Si at 2.26 Å", "spin_on_each_atom": {"HSE06": 0.014, "DD-PBE0": 0.011, "r²SCAN": 0.008, "PBEsol": 0.005, "PBEsol on the mesh": 0.014}, "spin_in_its_sphere_in_HSE06": {"s": -0.002, "p": -0.014, "d": 0.017}, "isotropic_a_MHz": {"HSE06": -8.02, "DD-PBE0": -4.01, "r²SCAN": -2.85, "PBEsol": -0.83, "PBEsol on the mesh": -2.31}, "axial_b_MHz": {"HSE06": -1.08, "DD-PBE0": -0.5, "r²SCAN": -0.56, "PBEsol": -0.16, "PBEsol on the mesh": -0.64}, "principal_values_in_HSE06_MHz": [-10.2, -7.48, -6.4], "axis_of_b_in_HSE06": "-0.17 0.17 0.97", "quadrupole_coupling_eQVzz/h_MHz": {"HSE06": 30.3, "DD-PBE0": 28.8, "r²SCAN": 29.0, "PBEsol": 26.5, "PBEsol on the mesh": 27.9}, "η_in_HSE06": 0.31}, {"nucleus": "²⁹Si", "count": 1, "place_Å": "-1.12 1.11 -1.60", "from_the_nearest_atom_with_the_most_spin_Å": 1.89, "neighbours": "1 C at 1.89 Å and 3 Si at 2.34 to 2.43 Å", "spin_on_each_atom": {"HSE06": 0.009, "DD-PBE0": 0.017, "r²SCAN": 0.009, "PBEsol": 0.013, "PBEsol on the mesh": 0.022}, "spin_in_its_sphere_in_HSE06": {"s": -0.004, "p": -0.01, "d": 0.01}, "isotropic_a_MHz": {"HSE06": 33.4, "DD-PBE0": 20.2, "r²SCAN": 24.2, "PBEsol": 4.79, "PBEsol on the mesh": 14.0}, "axial_b_MHz": {"HSE06": 0.99, "DD-PBE0": 1.06, "r²SCAN": 1.06, "PBEsol": 0.7, "PBEsol on the mesh": 1.13}, "principal_values_in_HSE06_MHz": [35.3, 32.9, 31.8], "axis_of_b_in_HSE06": "0.58 -0.58 0.57"}, {"nucleus": "²⁹Si", "count": 2, "place_Å": "2.88 -0.13 -2.78", "from_the_nearest_atom_with_the_most_spin_Å": 3.37, "neighbours": "4 Si at 2.35 to 2.36 Å", "spin_on_each_atom": {"HSE06": 0.035, "DD-PBE0": 0.03, "r²SCAN": 0.032, "PBEsol": 0.014, "PBEsol on the mesh": 0.029}, "spin_in_its_sphere_in_HSE06": {"s": 0.003, "p": 0.015, "d": 0.001}, "isotropic_a_MHz": {"HSE06": -23.5, "DD-PBE0": -14.3, "r²SCAN": -19.5, "PBEsol": -4.54, "PBEsol on the mesh": -14.5}, "axial_b_MHz": {"HSE06": -5.07, "DD-PBE0": -4.48, "r²SCAN": -4.68, "PBEsol": -2.1, "PBEsol on the mesh": -4.01}, "principal_values_in_HSE06_MHz": [-33.6, -18.6, -18.3], "axis_of_b_in_HSE06": "0.59 0.56 -0.58"}, {"nucleus": "²⁹Si", "count": 1, "place_Å": "1.37 -1.38 -1.47", "from_the_nearest_atom_with_the_most_spin_Å": 1.89, "neighbours": "1 C at 1.89 Å and 3 Si at 2.35 to 2.43 Å", "spin_on_each_atom": {"HSE06": 0.006, "DD-PBE0": 0.014, "r²SCAN": 0.005, "PBEsol": 0.011, "PBEsol on the mesh": 0.02}, "spin_in_its_sphere_in_HSE06": {"s": -0.004, "p": -0.011, "d": 0.01}, "isotropic_a_MHz": {"HSE06": 31.6, "DD-PBE0": 18.8, "r²SCAN": 22.9, "PBEsol": 4.3, "PBEsol on the mesh": 13.2}, "axial_b_MHz": {"HSE06": 0.94, "DD-PBE0": 0.99, "r²SCAN": 1.03, "PBEsol": 0.68, "PBEsol on the mesh": 1.04}, "principal_values_in_HSE06_MHz": [33.5, 30.7, 30.7], "axis_of_b_in_HSE06": "-0.55 0.55 0.63"}, {"nucleus": "²⁹Si", "count": 2, "place_Å": "-2.61 -0.19 -2.83", "from_the_nearest_atom_with_the_most_spin_Å": 3.37, "neighbours": "4 Si at 2.34 to 2.36 Å", "spin_on_each_atom": {"HSE06": 0.037, "DD-PBE0": 0.032, "r²SCAN": 0.034, "PBEsol": 0.016, "PBEsol on the mesh": 0.031}, "spin_in_its_sphere_in_HSE06": {"s": 0.003, "p": 0.016, "d": 0.001}, "isotropic_a_MHz": {"HSE06": -22.0, "DD-PBE0": -14.1, "r²SCAN": -19.4, "PBEsol": -5.55, "PBEsol on the mesh": -14.1}, "axial_b_MHz": {"HSE06": -5.46, "DD-PBE0": -4.86, "r²SCAN": -5.06, "PBEsol": -2.31, "PBEsol on the mesh": -4.36}, "principal_values_in_HSE06_MHz": [-33.0, -16.7, -16.4], "axis_of_b_in_HSE06": "0.59 0.56 0.58"}, {"nucleus": "²⁹Si", "count": 2, "place_Å": "-1.29 -1.64 1.65", "from_the_nearest_atom_with_the_most_spin_Å": 3.25, "neighbours": "1 S at 2.26 Å and 3 Si at 2.32 to 2.38 Å", "spin_on_each_atom": {"HSE06": 0.034, "DD-PBE0": 0.028, "r²SCAN": 0.031, "PBEsol": 0.013, "PBEsol on the mesh": 0.027}, "spin_in_its_sphere_in_HSE06": {"s": 0.003, "p": 0.015, "d": 0.001}, "isotropic_a_MHz": {"HSE06": -20.5, "DD-PBE0": -22.9, "r²SCAN": -26.8, "PBEsol": -16.7, "PBEsol on the mesh": -22.0}, "axial_b_MHz": {"HSE06": -5.39, "DD-PBE0": -4.02, "r²SCAN": -4.5, "PBEsol": -1.46, "PBEsol on the mesh": -3.83}, "principal_values_in_HSE06_MHz": [-31.3, -15.3, -14.9], "axis_of_b_in_HSE06": "-0.45 -0.42 0.79"}, {"nucleus": "²⁹Si", "count": 2, "place_Å": "4.24 -1.52 -4.09", "from_the_nearest_atom_with_the_most_spin_Å": 5.43, "neighbours": "4 Si at 2.35 Å", "spin_on_each_atom": {"HSE06": 0.009, "DD-PBE0": 0.008, "r²SCAN": 0.008, "PBEsol": 0.006, "PBEsol on the mesh": 0.01}, "spin_in_its_sphere_in_HSE06": {"s": 0.001, "p": 0.003}, "isotropic_a_MHz": {"HSE06": -5.33, "DD-PBE0": -3.15, "r²SCAN": -3.9, "PBEsol": -1.51, "PBEsol on the mesh": -4.24}, "axial_b_MHz": {"HSE06": -1.16, "DD-PBE0": -1.11, "r²SCAN": -1.12, "PBEsol": -0.88, "PBEsol on the mesh": -1.28}, "principal_values_in_HSE06_MHz": [-7.66, -4.35, -3.99], "axis_of_b_in_HSE06": "0.73 -0.37 -0.58"}], "agreement_between_methods": {"about": "Each is against HSE06. The overlap is 1 − Σ|s − s′|/Σ(|s| + |s′|) over all atoms, and is 1 where their spins are the same. The counts and the mean are over the shells above that have a principal value of 5 MHz or more in HSE06, and the mean is of the changes' sizes, in the principal value whose axis lies nearest to that of HSE06's largest.", "DD-PBE0": {"overlap_of_the_atoms'_spins": 0.74, "shells_with_the_same_sign_of_a": "8 of 8", "same_strongest_shell": true, "mean_change_in_the_largest_principal_value_percent": 32}, "r²SCAN": {"overlap_of_the_atoms'_spins": 0.81, "shells_with_the_same_sign_of_a": "8 of 8", "same_strongest_shell": true, "mean_change_in_the_largest_principal_value_percent": 23}, "PBEsol": {"overlap_of_the_atoms'_spins": 0.37, "shells_with_the_same_sign_of_a": "8 of 8", "same_strongest_shell": true, "mean_change_in_the_largest_principal_value_percent": 72}}, "host_crystal": {"space_group": "Fd-3m", "primitive_cell_Å": ["0.0000 2.7221 -2.7221", "-2.7221 -2.7221 0.0000", "0.0000 2.7221 2.7221"], "supercell_matrix": [[-3, -6, -3], [-3, 0, 3], [-3, 0, -3]], "nearest_image_Å": 16.3}, "run_times": ["a rough start in PBEsol or PBEsol+U, an HSE06 relaxation, and the couplings in HSE06 and then in the three other methods, and in PBEsol on a mesh, in VASP (217 atoms): 6,172 s on 32 vCPUs (AMD EPYC)."]}